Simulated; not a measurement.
{"material": "P-6m2 TaN(10-10) on Pm-3m NbIr₃(100)", "family": "joints between two conductors", "design": {"substrate": "NbIr3", "film": "TaN P-6m2", "fit": 1}, "method": "One abrupt interface between two stoichiometric slabs in vacuum, at 0 K, with the film strained to the substrate. Indices are on the axes of each space group's standard setting. Each crystal was relaxed beforehand in r²SCAN+rVV10 in VASP. The learned potential PET-MAD ranked its faces and endings, and with D3 chose the arrangement, and but for magnetic metals and some other magnets set the film's thinning and inner displacements and each slab's far face, which DFT holds as they are. r²SCAN+rVV10 in our DFT code (PAW, 480 eV, dipole correction) relaxed up to 6 Å on each side of the interface, and the same atoms of each slab alone, for up to three pairs of endings. The values are those of the pair with the highest work of separation less the cost of its two cuts, which is the potential's less what the bare slabs gain in DFT.", "check_against_measurements": {"summary": "The works were compared with published values for 30 pairs. The 6 pairs of solid elements, whose values rest on estimated surface energies, were 0.27 J/m² off (root mean square), but the 24 of a metal on a carbide, nitride or boride, mostly measured as liquid drops and then raised by 28% (the median by which the solid metals' calculated surface energies exceed their liquids' measured surface tensions), were 1.3 J/m² too high on average, and their differences hardly beat predicting none (1.15 against 1.26 J/m²). The work functions of 41 faces, nearly all of elements, were 0.31 eV off, and 0.11 eV too low on average. Works between other compounds, and the distance, are unchecked. About a fifth of the library was added after this comparison: most of its magnets, ordered alloys and semimetals, every crystal of over 24 atoms, and those with Pr, Nd or a noble gas.", "properties": {"work of separation": {"bar": "missed, with an error in a change of 1.18 J/m², against a bar of 0.45 and 1.44 for predicting no change", "least_change_taken_as_resolved": "1.45 J/m²"}, "contact potential": {"bar": "missed, with an error in a change of 0.41 eV, against a bar of 0.30 and 0.82 for predicting no change", "least_change_taken_as_resolved": "0.45 eV"}}}, "warnings": ["Nothing tests how far the two crystals would react in time, or whether this interface could be grown. Other faces, endings or oxygen contents can give very different values."], "substrate": {"formula": "NbIr3", "space_group": "Pm-3m", "lattice_lengths_A": [3.888, 3.888, 3.888], "face": "(100)", "cells_in_the_ending": 1, "outer_planes_before_relaxing": "NbIr, Ir₂ at 1.9 Å", "on_the_relaxed_bare_face": "each element's outermost atom lies at a depth of 0.0 Å for Nb and 0.1 Å for Ir", "bare_work_function_eV": 5.05}, "film": {"formula": "TaN", "space_group": "P-6m2", "lattice_lengths_A": [2.931, 2.931, 2.881], "face": "(10-10)", "cells_in_the_ending": 1, "outer_planes_before_relaxing": "N, Ta at 0.8 Å, N at 2.5 Å", "on_the_relaxed_bare_face": "each element's outermost atom lies at a depth of 0.0 Å for N and 0.6 Å for Ta", "note": "The lattice lengths are the unstrained crystal's, and the bare levels the strained film's.", "bare_work_function_eV": 5.49}, "fit": "9 cells of TaN(10-10) on 5 of NbIr₃(100), with [1-210] along [012], in 75.6 Å² and 150 atoms; the film is strained by +0.6% and −1.1% in the plane and +0.3% along its normal", "values": {"work_of_separation_J_per_m2": 3.49, "shortest_distance_across_A": 2.04, "contact_potential_eV": 0.43}, "standard_errors": {}, "definitions": {"work_of_separation_J_per_m2": "The energy to part the interface into two relaxed slabs, with the film still strained.", "shortest_distance_across_A": "The shortest distance between an atom of the substrate and one of the film.", "contact_potential_eV": "The film's work function less the substrate's, on the bare faces that join."}, "search": ["the learned potential PET-MAD, with D3's dispersion, relaxed 32 placings of 2 pairs of endings, and has a work of separation of 3.47 J/m² for this one", "NbIr₃ ends, before relaxing and in one cell of its face, in NbIr, Ir₂ at 1.9 Å", "TaN ends, before relaxing and in one cell of its face, in N, Ta at 0.8 Å, N at 2.5 Å"], "other_endings": ["in the same DFT with NbIr₃ ending in Ir₂, NbIr at 1.9 Å, which ranks 0.34 J/m² behind: contact potential +0.45 eV and work of separation 3.14 J/m², with a bare work function of 5.03 eV for NbIr₃ and N–Ir nearest across (its joined cell's furthest atom, of Ir, moved 0.23 Å)"], "bonding": "shortest distance across 2.04 Å (N–Nb, the film's atom first); contacts within 1.17 times their covalent radii and 0.7 Å of both atoms' shortest: N–Nb 7.9 per nm² at 2.04–2.75 Å, N–Ir 5.3 per nm² at 2.10–2.11 Å, Ta–Ir 1.3 per nm² at 2.89 Å", "structure": {"cell_A": [[3.888, 7.776, 0.0], [-7.776, 3.888, 0.0], [0.0, 0.0, 35.84]], "symbols": "Ir Ir Nb Ir Ir Ir Nb Ir Ir Ir Nb Ir Ir Ir Nb Ir Ir Ir Nb Ir Ir Ir Nb Ir Ir Ir Nb Ir Ir Ir Nb Ir Ir Ir Nb Ir Ir Ir Nb Ir Ir Ir Nb Ir Ir Ir Nb Ir Ir Ir Nb Ir Ir Ir Nb Ir Ir Ir Nb Ir Ta N Ta N Ta N Ta N Ta N Ta N Ta N Ta N Ta N Ta N Ta N Ta N Ta N Ta N Ta N Ta N Ta N Ta N Ta N Ta N Ta N Ta N Ta N Ta N Ta N Ta N Ta N Ta N Ta N Ta N Ta N Ta N Ta N Ta N Ta N Ta N Ta N Ta N Ta N Ta N Ta N Ta N Ta N Ta N Ta N", "substrate_atoms": 60, "positions_from_the_learned_potential_A": [[-3.89, 5.83, 6.68], [-1.94, 3.89, 6.68], [-3.89, 3.89, 8.44], [-1.94, 5.83, 8.5], [-3.89, 5.83, 10.48], [-1.94, 3.89, 10.48], [-3.89, 3.89, 12.38], [-1.96, 5.82, 12.41], [-3.92, 5.83, 14.38], [-1.94, 3.92, 14.39], [-3.89, 3.89, 16.25], [-1.98, 5.92, 16.3], [-3.89, 9.72, 6.68], [-1.94, 7.77, 6.68], [-3.89, 7.78, 8.44], [-1.94, 9.72, 8.5], [-3.89, 9.72, 10.48], [-1.94, 7.77, 10.48], [-3.87, 7.77, 12.37], [-1.93, 9.73, 12.41], [-3.83, 9.69, 14.33], [-1.95, 7.78, 14.34], [-4.14, 7.73, 16.35], [-1.92, 9.64, 16.3], [0.0, 1.94, 6.68], [-5.83, 3.89, 6.68], [-7.77, 3.89, 8.44], [-5.83, 5.83, 8.5], [-0.0, 1.94, 10.48], [-5.83, 3.89, 10.48], [0.0, 0.02, 12.37], [-5.83, 5.81, 12.41], [0.0, 1.94, 14.34], [-5.84, 3.86, 14.39], [-3.85, 11.41, 16.34], [-5.92, 5.8, 16.3], [0.0, 5.83, 6.68], [-5.83, 7.77, 6.68], [0.0, 3.89, 8.44], [1.94, 5.83, 8.5], [-0.0, 5.83, 10.48], [1.94, 3.89, 10.48], [-0.0, 3.87, 12.37], [1.94, 5.83, 12.42], [-0.06, 5.86, 14.33], [-5.86, 7.71, 14.33], [-0.04, 4.14, 16.34], [1.95, 5.83, 16.01], [-3.89, 1.94, 6.68], [1.95, 7.77, 6.68], [0.0, 7.78, 8.44], [-1.94, 1.94, 8.5], [-0.0, 9.72, 10.48], [1.94, 7.77, 10.48], [-0.01, 7.78, 12.37], [-1.95, 1.96, 12.41], [-3.86, 1.94, 14.39], [1.97, 7.84, 14.33], [0.25, 7.82, 16.35], [-1.86, 1.99, 16.3], [-5.82, 3.25, 29.16], [-1.28, 9.08, 28.32], [-2.58, 9.73, 26.63], [-1.93, 7.78, 25.78], [-5.82, 3.25, 24.09], [-1.28, 9.08, 23.24], [-2.58, 9.73, 21.54], [-1.93, 7.78, 20.72], [-3.19, 8.49, 19.01], [-1.26, 9.06, 18.23], [-4.52, 5.84, 29.16], [-3.87, 3.9, 28.32], [-5.17, 4.54, 26.63], [-4.52, 2.6, 25.78], [-4.52, 5.84, 24.09], [-3.87, 3.9, 23.24], [-5.17, 4.54, 21.54], [-4.52, 2.6, 20.71], [-5.82, 3.24, 18.96], [-3.88, 3.89, 18.3], [-3.22, 8.43, 29.16], [-2.58, 6.49, 28.32], [-3.87, 7.13, 26.63], [-3.23, 5.19, 25.78], [-3.23, 8.43, 24.09], [-2.58, 6.49, 23.24], [-3.87, 7.13, 21.55], [-3.23, 5.19, 20.71], [-4.52, 5.84, 18.96], [-2.6, 6.5, 18.23], [-3.22, 1.95, 29.16], [1.31, 7.78, 28.32], [0.02, 8.43, 26.63], [0.66, 6.49, 25.78], [-3.23, 1.95, 24.09], [1.31, 7.78, 23.24], [0.01, 8.43, 21.55], [0.65, 6.47, 20.72], [-0.67, 7.07, 19.01], [1.19, 7.76, 18.32], [-1.93, 4.54, 29.16], [-1.28, 2.6, 28.32], [-2.58, 3.25, 26.63], [-1.93, 1.3, 25.78], [-1.93, 4.54, 24.09], [-1.28, 2.6, 23.24], [-2.58, 3.24, 21.54], [-1.95, 1.31, 20.72], [-3.22, 1.94, 18.96], [-1.26, 2.62, 18.23], [-0.63, 7.14, 29.16], [0.02, 5.19, 28.32], [-1.28, 5.84, 26.63], [-0.64, 3.89, 25.78], [-0.64, 7.13, 24.09], [0.01, 5.19, 23.24], [-1.28, 5.83, 21.54], [-0.63, 3.88, 20.72], [-1.93, 4.54, 18.96], [0.03, 5.06, 18.32], [-0.63, 0.66, 29.16], [-3.87, 10.38, 28.32], [2.61, 7.13, 26.63], [-4.52, 9.08, 25.78], [-0.64, 0.65, 24.09], [-3.87, 10.37, 23.24], [2.6, 7.13, 21.54], [-4.51, 9.09, 20.72], [1.96, 5.83, 18.87], [-3.89, 10.5, 18.32], [0.66, 3.25, 29.16], [-6.46, 5.19, 28.32], [0.02, 1.95, 26.63], [-7.12, 3.89, 25.78], [0.66, 3.25, 24.09], [-6.47, 5.19, 23.24], [0.01, 1.95, 21.55], [-7.12, 3.9, 20.72], [-0.68, 0.68, 19.02], [-6.48, 5.17, 18.23], [1.96, 5.84, 29.16], [-5.17, 7.78, 28.32], [1.31, 4.54, 26.63], [-5.82, 6.49, 25.78], [1.96, 5.84, 24.09], [-5.17, 7.78, 23.24], [1.32, 4.54, 21.54], [-5.8, 6.48, 20.72], [0.7, 3.21, 19.02], [-5.05, 7.8, 18.32]], "relaxed_positions_A": [[-3.89, 5.83, 6.68], [-1.94, 3.89, 6.68], [-3.89, 3.89, 8.44], [-1.94, 5.83, 8.5], [-3.89, 5.83, 10.48], [-1.94, 3.89, 10.48], [-3.89, 3.89, 12.38], [-1.96, 5.83, 12.41], [-3.92, 5.82, 14.4], [-1.95, 3.92, 14.4], [-3.89, 3.89, 16.28], [-1.97, 5.94, 16.33], [-3.89, 9.72, 6.68], [-1.94, 7.77, 6.68], [-3.89, 7.78, 8.44], [-1.94, 9.72, 8.5], [-3.89, 9.72, 10.48], [-1.94, 7.77, 10.48], [-3.88, 7.77, 12.38], [-1.93, 9.72, 12.41], [-3.83, 9.69, 14.36], [-1.94, 7.78, 14.33], [-4.16, 7.71, 16.36], [-1.91, 9.61, 16.33], [0.0, 1.94, 6.68], [-5.83, 3.89, 6.68], [-7.77, 3.89, 8.44], [-5.83, 5.83, 8.5], [-0.0, 1.94, 10.48], [-5.83, 3.89, 10.48], [0.01, 0.0, 12.38], [-5.83, 5.81, 12.41], [0.0, 1.94, 14.33], [-5.83, 3.86, 14.4], [-3.84, 11.4, 16.33], [-5.95, 5.79, 16.33], [0.0, 5.83, 6.68], [-5.83, 7.77, 6.68], [0.0, 3.89, 8.44], [1.94, 5.83, 8.5], [-0.0, 5.83, 10.48], [1.94, 3.89, 10.48], [-0.01, 3.88, 12.38], [1.94, 5.83, 12.41], [-0.05, 5.86, 14.36], [-5.85, 7.72, 14.35], [-0.04, 4.15, 16.33], [1.94, 5.83, 16.02], [-3.89, 1.94, 6.68], [1.95, 7.77, 6.68], [0.0, 7.78, 8.44], [-1.94, 1.94, 8.5], [-0.0, 9.72, 10.48], [1.94, 7.77, 10.48], [-0.01, 7.78, 12.38], [-1.94, 1.96, 12.41], [-3.86, 1.95, 14.4], [1.97, 7.83, 14.35], [0.27, 7.84, 16.36], [-1.82, 1.98, 16.33], [-5.82, 3.24, 29.18], [-1.29, 9.07, 28.33], [-2.58, 9.72, 26.65], [-1.94, 7.78, 25.8], [-5.83, 3.24, 24.11], [-1.29, 9.07, 23.26], [-2.59, 9.73, 21.57], [-1.94, 7.78, 20.72], [-3.2, 8.48, 19.03], [-1.28, 9.07, 18.26], [-4.53, 5.83, 29.18], [-3.88, 3.89, 28.33], [-5.17, 4.54, 26.65], [-4.53, 2.59, 25.8], [-4.53, 5.83, 24.11], [-3.88, 3.89, 23.26], [-5.17, 4.54, 21.56], [-4.53, 2.6, 20.71], [-5.83, 3.25, 18.99], [-3.88, 3.89, 18.32], [-3.23, 8.43, 29.18], [-2.58, 6.48, 28.33], [-3.88, 7.13, 26.65], [-3.24, 5.18, 25.8], [-3.23, 8.42, 24.11], [-2.59, 6.48, 23.26], [-3.88, 7.13, 21.57], [-3.23, 5.18, 20.71], [-4.52, 5.84, 18.99], [-2.59, 6.48, 18.26], [-3.23, 1.95, 29.18], [1.3, 7.78, 28.33], [0.01, 8.42, 26.65], [0.65, 6.48, 25.8], [-3.23, 1.94, 24.11], [1.3, 7.78, 23.26], [0.0, 8.42, 21.57], [0.64, 6.47, 20.72], [-0.67, 7.07, 19.03], [1.18, 7.75, 18.35], [-1.94, 4.54, 29.18], [-1.29, 2.6, 28.33], [-2.58, 3.24, 26.65], [-1.94, 1.3, 25.8], [-1.94, 4.54, 24.11], [-1.29, 2.59, 23.26], [-2.59, 3.24, 21.56], [-1.96, 1.3, 20.72], [-3.24, 1.94, 18.99], [-1.29, 2.59, 18.27], [-0.64, 7.13, 29.18], [0.01, 5.19, 28.33], [-1.29, 5.83, 26.65], [-0.64, 3.89, 25.8], [-0.64, 7.13, 24.11], [0.01, 5.19, 23.26], [-1.29, 5.82, 21.57], [-0.64, 3.88, 20.73], [-1.94, 4.52, 18.99], [0.03, 5.06, 18.34], [-0.64, 0.65, 29.18], [-3.88, 10.37, 28.33], [2.6, 7.13, 26.65], [-4.53, 9.07, 25.8], [-0.64, 0.65, 24.11], [-3.88, 10.37, 23.26], [2.59, 7.13, 21.56], [-4.52, 9.08, 20.72], [1.95, 5.83, 18.91], [-3.91, 10.5, 18.34], [0.66, 3.24, 29.18], [-6.47, 5.19, 28.33], [0.01, 1.94, 26.65], [-7.12, 3.89, 25.8], [0.65, 3.24, 24.11], [-6.47, 5.19, 23.26], [0.01, 1.94, 21.57], [-7.12, 3.9, 20.73], [-0.68, 0.68, 19.04], [-6.48, 5.19, 18.27], [1.95, 5.83, 29.18], [-5.17, 7.78, 28.33], [1.3, 4.54, 26.65], [-5.83, 6.48, 25.8], [1.95, 5.83, 24.11], [-5.18, 7.78, 23.26], [1.31, 4.54, 21.56], [-5.8, 6.48, 20.72], [0.7, 3.21, 19.04], [-5.05, 7.8, 18.35]], "largest_force_eV_per_A": 0.032}, "run_times": ["structure search with the learned potential PET-MAD and D3 (150 atoms): 200 s on 16 vCPUs (Intel Xeon).", "r²SCAN+rVV10 relaxation of a slab in our DFT code, 5 runs (60 to 150 atoms): 60 to 405 s each on 16 vCPUs (Intel Xeon).", "r²SCAN+rVV10 single point of a slab in our DFT code, 5 runs (60 to 150 atoms): 63 to 504 s each on 16 vCPUs (AMD EPYC, Intel Xeon)."]}